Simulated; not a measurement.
{"formula": "Mg30ZnFeO32", "space_group": "P4/mmm", "property": "band gap and magnetic moments under pressure", "method": {"name": "r²SCAN+U (U = 2.5 eV on Fe), from cells of slightly less and more volume with the shape and atoms relaxed, at 0 K", "program": "dft", "known_error": "In our tests of r²SCAN on nine mostly stiff crystals without moments, the gap's dE/d ln V was on average 1.0 eV from the measured one and its dE/dP 7 meV per GPa, though a soft crystal's error per GPa can be many times that, and those tests say nothing of a magnet's slopes."}, "notes": ["The remaining notes are on the crystal's structure and ground state.", "In our tests on oxides, the gap in r²SCAN with a U missed measured ones by 0.5 eV on average, and was about as often too wide as too narrow.", "r²SCAN+U can choose the wrong magnetic order, or give one to a crystal that really has none."], "caution": "Some of these results are doubtful; see the notes after them.", "structure": {"cell": {"a": 8.419, "c": 8.431}, "sites": [["Mg", "1a", 0, 0, 0], ["Mg", "1c", 0.5, 0.5, 0], ["Mg", "2e", 0, 0.5, 0.5], ["Mg", "2f", 0, 0.5, 0], ["Mg", "4j", 0.25, 0.25, 0], ["Mg", "4k", 0.2493, 0.2493, 0.5], ["Mg", "8s", 0.25, 0, 0.25], ["Mg", "8t", 0.25, 0.5, 0.2495], ["Zn", "1b", 0, 0, 0.5], ["Fe", "1d", 0.5, 0.5, 0.5], ["O", "2g", 0, 0, 0.2471], ["O", "2h", 0.5, 0.5, 0.2434], ["O", "4i", 0, 0.5, 0.2497], ["O", "4l", 0.25, 0, 0], ["O", "4m", 0.2525, 0, 0.5], ["O", "4n", 0.2491, 0.5, 0], ["O", "4o", 0.2466, 0.5, 0.5], ["O", "8r", 0.25, 0.25, 0.2505]], "relaxed_in": "r²SCAN+U (U = 2.5 eV on Fe)", "starting_structure": "a calculated one from the Materials Project"}, "values": {"gap_slope_with_pressure_meV_per_GPa": null, "gap_slope_with_log_volume_eV": null, "least_direct_gap_slope_with_log_volume_eV": null, "log_moment_slope_with_log_volume": 0.0, "hydrostatic_bulk_modulus_GPa": 168}, "ground_state": {"method": "r²SCAN+U", "program": "dft", "energy_above_hull_meV_per_atom": 5, "band_gap_eV": 3.26, "magnetic_order": "ferromagnetic", "kind_of_order_is_decided_in_this_method": false}, "notes_on_the_results": {"notes": ["With 2% less and more volume (steps of 0.02 in ln V), and the shape and atoms relaxed, in the same magnetic order, the pressure changes by +3.50 and −3.22 GPa, which is a bulk modulus of 168 GPa. Each 1% of volume changes a by 0.33% and c by 0.34%.", "The r²SCAN+U gap changes by −7 meV when squeezed and by −21 meV when stretched. Those make no single slope, as the bottom of the conduction bands moves to another k-point when stretched. The squeezed side alone gives a dE/d ln V of 0.37 eV and the stretched side −1.05, and neither counts as a result.", "The least direct gap is given no slope, since the cell folds the bands of a smaller one.", "The integral of the spin density's size, which is 0.06 μB per atom, changes by +0.01% when squeezed and by −0.01% when stretched, so d ln m/d ln V is 0.00. The net moment doesn't change.", "Its elastic constants didn't settle whether the structure is mechanically stable, and these results are for it with its symmetry kept.", "The remaining notes are on the crystal's structure and ground state.", "The lowest calculated mixture of competing phases rests on the fitted energy of Fe, with which that metal's compounds are usually off by 0.1 eV for each of its atoms, and seldom by over 0.3. Alloys and other metal-rich compounds of Fe are left out in r²SCAN+U, and one of them might lower the mixture.", "The magnetic order is undecided, since the lowest states are too close to rank with confidence. The spins lie 8.4 Å or more apart and hardly couple, so they would be paramagnetic at all but the lowest temperatures."]}, "run_times": {"this_property": ["r²SCAN+U relaxation in a fixed cell, 6 runs (64 atoms, 96 k-points, spin-polarised): from 68 s (1 step) to 2.2 min (3 steps) on 16 vCPUs (Intel Xeon), summing to 10 min.", "r²SCAN+U single point with band energies, 3 runs (64 atoms, 96 k-points, bands at 12 k-points, spin-polarised): 77 s to 2.1 min each on 16 vCPUs (Intel Xeon), summing to 4.7 min.", "Together these used 3.9 vCPU-hours."]}}